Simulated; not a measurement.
{"subject": "A step of wet etching: the Si–H bond of Si(SiH₃)₂(OH)–H, attacked in water by HF, with 3 further water molecules", "context": "The cluster is a free molecule that stands for one site of silicon, with no lattice to hold it. The etchant is met in dilute HF. Clusters and etchants are crossed systematically, so this needn't be a workable etch, and one step's rate isn't a film's etch rate.", "cluster_smiles": "O[Si:1]([SiH3])([SiH3])[H:2]", "etchant_smiles": "[FH:3]", "numbered_atoms": "1 is the centre, 2 leaves it, and 3 or an atom like it attacks. Protons on N, O, S and halogens are free to move, so the names are of the starting forms.", "total_charge": 0, "method": {"search": "A learned potential (OrbMol-v2), with a correction for the solvent that we fitted to DFT, searched at random for the complexes, intermediates and saddles, with protons passing directly or by way of the other molecules. It kept only paths on which the named etchant breaks the named bond, though a water may bind the centre too, and which leave the cluster's other bonds whole. So an attack by another of the molecules, on another bond or on a capping group may be faster. Most of that search ran on a quicker network that we taught to copy the potential, which then refined the lowest. All structures are closed shells, so no path by way of radicals, or of the solid's own electrons and holes, was searched.", "structures_and_vibrations": "B3LYP-D4 in PySCF, in a C-PCM continuum of water with SMD's radii (but at least 2 Å for metals), then converged the lowest candidates, followed each saddle downhill to both its ends by relaxations in short steps, and gave the vibrations, by differences of its forces. Its basis is def2-SVP on H to F, and def2-TZVP on heavier atoms without the main groups' f functions, with diffuse functions on N, chalcogens and halogens. Every structure, vibration and energy here is from DFT or beyond. ", "energies": "Final energies are single points by PySCF, in the def2-TZVPD basis with density fitting, in SMD's continuum of water at 25 °C, with SMD18's radii for Br and I and at least 2 Å for each metal. Elements past Kr have def2's scalar-relativistic core potentials, and there is no other relativity, no spin–orbit coupling and no counterpoise correction. The second continuum is C-PCM, with 1.2 times the van der Waals radii (1.32 Å for H, and at least 2.4 Å for metals) and no surface tensions. The values in a vacuum are on the same structures. There most ions with two or more negative charges don't bind their last electrons, which only the basis holds in. CCSD(T) is a composite estimate of its basis limit in a vacuum, with ωB97M-V's solvation energy added: Hartree–Fock in quadruple zeta, MP2's correlation extrapolated from triple and quadruple zeta (both by PySCF), and Psi4's DLPNO-CCSD(T) less its local MP2 in triple zeta, with its normal cut-offs, but for a tight one on pairs and looser ones on triples. The bases are jun-cc-pV(n+d)Z for H, B to F and Al to Cl, cc-pwCVnZ for the d block, and aug-cc-pwCVnZ less its highest diffuse shell for the heavier p block, with core potentials from Cu on. The d block's outer cores and the heavier p block's d shells are correlated, and other cores are frozen. On 14 small reactions of ours, the local approximation was 0.014 eV (0.6% of their mean size) from canonical CCSD(T) on average, and at most 0.04 eV (3%), and bound every complex a little too weakly.", "charges_and_bond_orders": "Charges, Wiberg's bond orders (both in intrinsic atomic orbitals) and frontier levels are ωB97M-V's in SMD. Atoms are numbered by their lines in that point's own structure, and angles are in degrees.", "free_energies": "A free energy adds to each method's energy the zero-point and thermal terms of a rigid rotor and harmonic oscillator, with Grimme's free-rotor entropy for soft modes, at 1 mol/L. Each state is the lowest arrangement that was found for it, with no symmetry number or entropy of conformers, so values are for one bond. Changes of conformer and of hydrogen bonds, the moves of protons away from an intermediate's centre or within the reactants' and products' complexes, and a metal's uptake of water are all taken to be fast.", "barriers_and_rates": "The barrier is the largest rise in free energy along the path, from the separate reactants, their complex, or any intermediate that is reached before that rise's top. B3LYP-D4, with estimated thermal terms, judges which minima off the path are so reached. But where such a minimum seemed deep enough to raise the barrier, and its way in lay within about 30 kJ/mol of that top, ωB97M-V at 25 °C settles it for all methods. Every method's barrier is along the path that is lowest by ωB97M-V, which needn't be its own lowest. Rates are Eyring's, with no tunnelling or recrossing. The continuum is that of pure water at 25 °C at every temperature, which is a rough stand-in for a hot or concentrated bath, and its own entropy is counted in the energy. Bringing molecules together costs a gas's entropy here, so a barrier from the separate reactants probably grows too fast with temperature, by roughly 15 kJ/mol in 100 K, and these rates give no reliable activation energy."}, "known_errors": "These calculations missed their check against measurements, in every method. On 31 measured rates of molecules in water, ωB97M-V's barriers are 13 kJ/mol (17%) off on average, which is over a hundredfold in rate. It orders 49 of 53 clearly different pairs of molecules' rates rightly, but its differences are about as far off as the measured ones are large. Against 19 etch rates of Si, Ge and their compounds, each taken as one site's barrier, it's 27 kJ/mol (30%) off, and orders only 16 of 21 clear pairs rightly, so it doesn't predict selectivities. Its 22 activation energies are 30 kJ/mol (51%) too low on average. No molecule tested an oxidation, fluoride's attack on Si, or any bond of Si or Ge but Si–O, and nothing tested HfO₂, ZrO₂, a low-k film or any III–V compound but AlN. For Si–Si and Si–H bonds, ωB97M-V's barriers are 4 kJ/mol (5%) off on average against five etch rates of silicon, in baths with no oxidant. In our own tests, three new searches in place of the one, with an earlier and less thorough way of following them up, moved 102 barriers by 4 kJ/mol (6%) on average, 13 of them by over 10, and by at most 26. Converging and vibrating the structures again in a triple-zeta basis on every atom moved 21 smaller cases' barriers by 1.2 kJ/mol (1.4%) on average, and by at most 4. The forces leave out the grid's response. Adding it, on a finer grid, moved 34 structures' free energies by 0.3 kJ/mol on average (0.4% of a typical barrier), and by at most 3.", "separate_reactants": {"about": "The zero of every level is the cluster alone at 1 mol/L, and the etchant together with its waters at 1 mol/L, each in the continuum.", "cluster": {"centre": "Si2", "centre's_charge": 0.7, "centre's_neighbours": [{"atoms": "Si2–H6", "group": "H, which leaves", "length_ang": 1.486, "bond_order": 0.93, "charge": -0.14}, {"atoms": "Si2–O1", "group": "OH", "length_ang": 1.676, "bond_order": 0.74, "charge": -0.91, "hydrogen_bonds_accepted": 0, "angle_from_the_leaving_atom": 104}, {"atoms": "Si2–Si3", "group": "SiH₃", "length_ang": 2.355, "bond_order": 0.96, "charge": 0.35, "angle_from_the_leaving_atom": 110}, {"atoms": "Si2–Si4", "group": "SiH₃", "length_ang": 2.355, "bond_order": 0.96, "charge": 0.35, "angle_from_the_leaving_atom": 109}], "highest_filled_eV": -9.28, "lowest_empty_eV": 0.769}, "etchant_with_its_waters": {"molecules": "HF + 3 H₂O", "highest_filled_eV": -11.694}}, "mechanism": "associative: the centre takes a new group, and the bond breaks afterwards", "lowest_path_found": [{"point": "the reactants' complex", "molecules": "Si₃H₈O + HF + 3 H₂O", "free_energy_at_25_C_kJ_per_mol": {"ωB97M-V": 20.3, "PBE0-D3(BJ)": 15.1, "r²SCAN-D4": 16.4, "LC-ωPBE-D3(BJ)": 18.6, "CCSD(T)": 22.5, "ωB97M-V in C-PCM": 22.1}, "energy_without_thermal_terms_by_ωB97M-V_kJ_per_mol": -31.4, "centre": "Si2", "centre's_charge": 0.68, "centre's_neighbours": [{"atoms": "Si2–H5", "group": "H, which leaves", "length_ang": 1.492, "bond_order": 0.91, "charge": -0.15}, {"atoms": "Si2–O1", "group": "OH", "length_ang": 1.671, "bond_order": 0.75, "charge": -0.9, "hydrogen_bonds_accepted": 1, "angle_from_the_leaving_atom": 110}, {"atoms": "Si2–Si3", "group": "SiH₃", "length_ang": 2.349, "bond_order": 0.98, "charge": 0.37, "angle_from_the_leaving_atom": 109}, {"atoms": "Si2–Si4", "group": "SiH₃", "length_ang": 2.355, "bond_order": 0.96, "charge": 0.34, "angle_from_the_leaving_atom": 108}], "imaginary_modes_counted_as_real_per_cm": ["6i"]}, {"point": "saddle 1", "what": "Between the two ends of its descents, Si2–F6 forms, H17 moves from F6 to O8 and H23 moves from O8 to O9.", "unstable_mode_per_cm": "399i", "that_mode_mostly_changes": ["O8–H23", "O9–H23"], "free_energy_at_25_C_kJ_per_mol": {"ωB97M-V": 57.4, "PBE0-D3(BJ)": 60.0, "r²SCAN-D4": 52.5, "LC-ωPBE-D3(BJ)": 57.5, "CCSD(T)": 75.2, "ωB97M-V in C-PCM": 66.1}, "energy_without_thermal_terms_by_ωB97M-V_kJ_per_mol": 1.7, "note": "By ωB97M-V, with the thermal terms, it lies under a neighbouring minimum, and so is no barrier from that side.", "centre": "Si2", "centre's_charge": 0.71, "centre's_neighbours": [{"atoms": "Si2–H5", "group": "H, which leaves", "length_ang": 1.48, "bond_order": 0.91, "charge": -0.16}, {"atoms": "Si2–O1", "group": "OH", "length_ang": 1.771, "bond_order": 0.56, "charge": -0.91, "hydrogen_bonds_accepted": 1, "angle_from_the_leaving_atom": 91}, {"atoms": "Si2–Si3", "group": "SiH₃", "length_ang": 2.352, "bond_order": 0.95, "charge": 0.34, "angle_from_the_leaving_atom": 122}, {"atoms": "Si2–Si4", "group": "SiH₃", "length_ang": 2.346, "bond_order": 0.96, "charge": 0.36, "angle_from_the_leaving_atom": 117}, {"atoms": "Si2–F6", "group": "F", "length_ang": 2.066, "bond_order": 0.25, "charge": -0.67, "hydrogen_bonds_accepted": 1, "angle_from_the_leaving_atom": 81}], "other_changing_bonds": [{"atoms": "F6–H17", "length_ang": 1.499, "bond_order": 0.17}, {"atoms": "O8–H23", "length_ang": 1.266, "bond_order": 0.37}, {"atoms": "O9–H23", "length_ang": 1.161, "bond_order": 0.47}]}, {"point": "intermediate 1", "what": "an adduct", "molecules": "Si₃H₈OF⁻ + H₃O⁺ + 2 H₂O", "free_energy_at_25_C_kJ_per_mol": {"ωB97M-V": 59.3, "PBE0-D3(BJ)": 62.6, "r²SCAN-D4": 55.8, "LC-ωPBE-D3(BJ)": 60.5, "CCSD(T)": 76.3, "ωB97M-V in C-PCM": 69.3}, "energy_without_thermal_terms_by_ωB97M-V_kJ_per_mol": -1.6, "centre": "Si2", "centre's_charge": 0.73, "centre's_neighbours": [{"atoms": "Si2–H5", "group": "H, which leaves", "length_ang": 1.483, "bond_order": 0.9, "charge": -0.17}, {"atoms": "Si2–O1", "group": "OH", "length_ang": 1.801, "bond_order": 0.53, "charge": -0.91, "hydrogen_bonds_accepted": 1, "angle_from_the_leaving_atom": 89}, {"atoms": "Si2–Si3", "group": "SiH₃", "length_ang": 2.357, "bond_order": 0.95, "charge": 0.32, "angle_from_the_leaving_atom": 123}, {"atoms": "Si2–Si4", "group": "SiH₃", "length_ang": 2.349, "bond_order": 0.96, "charge": 0.35, "angle_from_the_leaving_atom": 118}, {"atoms": "Si2–F6", "group": "F", "length_ang": 1.943, "bond_order": 0.31, "charge": -0.67, "hydrogen_bonds_accepted": 1, "angle_from_the_leaving_atom": 84}]}, {"point": "saddle 2", "what": "Between the two ends of its descents, Si2–H5 breaks and H17 moves from O7 to H5.", "unstable_mode_per_cm": "924i", "that_mode_mostly_changes": ["H5–H17", "O7–H17"], "free_energy_at_25_C_kJ_per_mol": {"ωB97M-V": 65.5, "PBE0-D3(BJ)": 59.3, "r²SCAN-D4": 48.6, "LC-ωPBE-D3(BJ)": 68.5, "CCSD(T)": 76.1, "ωB97M-V in C-PCM": 70.5}, "energy_without_thermal_terms_by_ωB97M-V_kJ_per_mol": 20.4, "centre": "Si2", "centre's_charge": 1.0, "centre's_neighbours": [{"atoms": "Si2–H5", "group": "H, which leaves", "length_ang": 1.829, "bond_order": 0.35, "charge": -0.3}, {"atoms": "Si2–O1", "group": "OH", "length_ang": 1.696, "bond_order": 0.68, "charge": -0.87, "hydrogen_bonds_accepted": 1, "angle_from_the_leaving_atom": 86}, {"atoms": "Si2–Si3", "group": "SiH₃", "length_ang": 2.342, "bond_order": 0.93, "charge": 0.34, "angle_from_the_leaving_atom": 78}, {"atoms": "Si2–Si4", "group": "SiH₃", "length_ang": 2.343, "bond_order": 0.93, "charge": 0.33, "angle_from_the_leaving_atom": 81}, {"atoms": "Si2–F6", "group": "F", "length_ang": 1.709, "bond_order": 0.48, "charge": -0.64, "hydrogen_bonds_accepted": 0, "angle_from_the_leaving_atom": 178}], "other_changing_bonds": [{"atoms": "H5–H17", "length_ang": 1.049, "bond_order": 0.36}, {"atoms": "O7–H17", "length_ang": 1.185, "bond_order": 0.46}], "other_imaginary_modes_counted_as_real_per_cm": ["31i"]}, {"point": "the products' complex", "molecules": "Si₃H₇OF + H₂ + 3 H₂O", "free_energy_at_25_C_kJ_per_mol": {"ωB97M-V": -68.9, "PBE0-D3(BJ)": -58.1, "r²SCAN-D4": -69.4, "LC-ωPBE-D3(BJ)": -62.0, "CCSD(T)": -69.1, "ωB97M-V in C-PCM": -71.5}, "energy_without_thermal_terms_by_ωB97M-V_kJ_per_mol": -99.2, "centre": "Si2", "centre's_charge": 1.12, "centre's_neighbours": [{"atoms": "Si2–H5", "group": "H₂, which leaves", "length_ang": 4.082, "bond_order": 0, "charge": 0.01}, {"atoms": "Si2–O1", "group": "OH", "length_ang": 1.64, "bond_order": 0.8, "charge": -0.89, "hydrogen_bonds_accepted": 1}, {"atoms": "Si2–Si3", "group": "SiH₃", "length_ang": 2.353, "bond_order": 0.94, "charge": 0.34}, {"atoms": "Si2–Si4", "group": "SiH₃", "length_ang": 2.361, "bond_order": 0.93, "charge": 0.32}, {"atoms": "Si2–F6", "group": "F", "length_ang": 1.644, "bond_order": 0.59, "charge": -0.6, "hydrogen_bonds_accepted": 0}]}], "barrier": {"at_25_C_kJ_per_mol": {"ωB97M-V": 65.5, "PBE0-D3(BJ)": 62.6, "r²SCAN-D4": 55.8, "LC-ωPBE-D3(BJ)": 68.5, "CCSD(T)": 76.3, "ωB97M-V in C-PCM": 70.5}, "range_over_the_methods_kJ_per_mol": 20.5, "that_range_as_percent_of_ωB97M-V's_barrier": 31, "by_ωB97M-V_it_runs": "from the separate reactants to saddle 2", "its_parts_by_ωB97M-V_kJ_per_mol": {"energy_in_a_vacuum": 27.0, "the_continuum": -6.6, "zero_point_energy": -3.4, "thermal_enthalpy": 0.7, "minus_T_times_entropy": 47.7}, "the_same_rise_by_the_structures'_B3LYP-D4_kJ_per_mol": 75.8}, "rates": [{"celsius": 25, "barrier_by_ωB97M-V_kJ_per_mol": 65.5, "log10_of_the_rate_per_second_with_1_mol_per_L_of_etchant": {"ωB97M-V": 1.3, "PBE0-D3(BJ)": 1.8, "r²SCAN-D4": 3.0, "LC-ωPBE-D3(BJ)": 0.8, "CCSD(T)": -0.6, "ωB97M-V in C-PCM": 0.5}, "log10_of_the_dilute_rate_constant_from_the_separate_reactants_by_ωB97M-V_L_per_mol_s": 1.3}, {"celsius": 80, "barrier_by_ωB97M-V_kJ_per_mol": 74.9, "log10_of_the_rate_per_second_with_1_mol_per_L_of_etchant": {"ωB97M-V": 1.8, "PBE0-D3(BJ)": 2.1, "r²SCAN-D4": 3.1, "LC-ωPBE-D3(BJ)": 1.3, "CCSD(T)": 0.1, "ωB97M-V in C-PCM": 1.1}}], "net_reaction": {"about": "That bond's reaction with the neutral reagent, between separate molecules in the continuum with no explicit water, each at 1 mol/L but for water, which is pure. Against eight measured equilibria, ωB97M-V's net reactions are 28 kJ/mol (109%) too favourable for the four in which HF replaces a borate's OH, and 6 (47%) off on average for the rest. Against the NBS tables (Wagman et al., J. Phys. Chem. Ref. Data 11, Suppl. 2, 1982), ωB97M-V in SMD hydrates a lone HF 14 kJ/mol (43%) too weakly, and a water 4 kJ/mol (16%) too strongly, which by itself makes the side with HF too high.", "smiles": "F + O[SiH]([SiH3])[SiH3] >> O[Si](F)([SiH3])[SiH3] + [H][H]", "free_energy_at_25_C_kJ_per_mol": {"ωB97M-V": -107.1, "PBE0-D3(BJ)": -96.2, "r²SCAN-D4": -111.8, "LC-ωPBE-D3(BJ)": -101.3, "CCSD(T)": -104.6, "ωB97M-V in C-PCM": -111.8}, "energy_without_thermal_terms_by_ωB97M-V_kJ_per_mol": -104.1}, "other_saddles_or_held_points": {"about": "These are the structures' own B3LYP-D4 energies, with no thermal terms, above the reactants' complex. None is on the paths above.", "list": [{"between": ["intermediate 1", "a side reaction's product"], "is_a_saddle": true, "energy_kJ_per_mol": 45.3, "changing_bonds_ang": ["O–Si 1.82", "O–H 1.55", "O–H 1.03", "O–H 1.26", "O–H 1.17"]}, {"between": ["the reactants' complex", "an adduct"], "is_a_saddle": true, "energy_kJ_per_mol": 59.1, "changing_bonds_ang": ["O–H 1.45", "Si–F 2.20", "F–H 1.47", "O–H 1.05", "O–H 1.08", "O–H 1.39", "O–H 1.02"]}, {"between": ["the products' complex", "an adduct"], "is_a_saddle": true, "energy_kJ_per_mol": 74.5, "changing_bonds_ang": ["Si–H 1.74", "H–H 1.08", "O–H 1.52", "O–H 1.15", "O–H 1.03"]}]}, "starts_in_the_search": 9441, "series": ["Si–H, with OH or SiH₃ on the centre, in which what changes is the number of SiH₃ groups on the centre", "M(OH)–H with two M′H₃ groups, in which what changes is the elements M and M′", "Si(SiH₃)(OH)R–H, in which what changes is the group R on the centre", "Si(SiH₃)₂(OH)–H with each etchant"], "structures_ang": {"the separate cluster": ["O -0.884 -1.201 -1.616", "Si -0.354 0.138 -0.758", "Si -1.498 0.364 1.288", "Si 1.972 0.069 -0.392", "H -0.777 -2.074 -1.207", "H -0.682 1.289 -1.640", "H -1.045 1.600 1.982", "H -2.969 0.446 1.080", "H -1.213 -0.800 2.169", "H 2.719 -0.046 -1.674", "H 2.406 1.311 0.303", "H 2.326 -1.096 0.463"], "the reactants' complex": ["O -0.452 1.447 0.365", "Si 0.352 0.719 1.636", "Si 2.615 1.320 1.444", "Si 0.098 -1.621 1.571", "H -0.184 1.216 2.937", "F -2.476 -1.564 -1.666", "O 0.606 1.032 -2.132", "O -0.218 -1.469 -2.478", "O -2.927 0.575 -0.036", "H -1.402 1.171 0.211", "H 3.390 0.697 2.550", "H 2.792 2.795 1.509", "H 3.164 0.837 0.149", "H -1.338 -2.009 1.572", "H 0.731 -2.181 0.347", "H 0.754 -2.233 2.759", "H -1.499 -1.530 -2.004", "H 0.258 1.255 -1.234", "H 1.569 1.116 -2.057", "H 0.350 -2.045 -1.940", "H 0.141 -0.540 -2.352", "H -3.497 1.202 -0.507", "H -2.828 -0.191 -0.643"], "saddle 1": ["O -0.044 -0.715 2.055", "Si 0.645 -0.700 0.424", "Si 1.280 1.558 0.252", "Si 2.428 -2.219 0.556", "H -0.622 -1.207 -0.147", "F 1.145 -0.635 -1.579", "O -2.307 0.686 1.508", "O -0.985 0.197 -2.631", "O -2.438 1.279 -1.019", "H -1.523 0.157 1.817", "H 1.168 2.297 1.544", "H 2.699 1.672 -0.187", "H 0.458 2.304 -0.742", "H 2.710 -2.672 1.950", "H 3.686 -1.617 0.031", "H 2.159 -3.443 -0.253", "H -0.114 -0.161 -2.241", "H -3.086 0.171 1.770", "H -2.344 0.999 -0.041", "H -1.451 -0.563 -3.017", "H 0.511 -0.356 2.765", "H -2.252 2.233 -1.057", "H -1.723 0.737 -1.756"], "intermediate 1": ["O -0.106 -0.735 1.949", "Si 0.657 -0.756 0.317", "Si 1.272 1.517 0.225", "Si 2.409 -2.277 0.687", "H -0.619 -1.278 -0.231", "F 1.206 -0.749 -1.546", "O -2.359 0.557 1.448", "O -1.021 0.114 -2.647", "O -2.504 1.255 -0.944", "H -1.527 0.056 1.717", "H 0.467 2.283 -0.769", "H 1.127 2.228 1.530", "H 2.698 1.665 -0.186", "H 2.620 -2.595 2.129", "H 3.703 -1.754 0.162", "H 2.160 -3.574 -0.008", "H -0.814 0.741 -3.358", "H -3.105 -0.021 1.673", "H -2.409 0.917 0.063", "H -0.143 -0.208 -2.305", "H 0.427 -0.361 2.667", "H -2.283 2.203 -0.958", "H -1.857 0.771 -1.613"], "saddle 2": ["O -1.496 1.386 -0.433", "Si -0.956 0.107 -1.408", "Si 0.429 0.635 -3.221", "Si -0.761 -1.999 -0.401", "H 0.663 0.347 -0.591", "F -2.452 -0.084 -2.212", "O 1.402 0.770 1.474", "O -0.925 1.717 2.209", "O 1.895 -1.596 2.558", "H -2.413 1.644 -0.622", "H -0.215 0.578 -4.566", "H 1.576 -0.315 -3.229", "H 0.984 2.008 -3.055", "H -0.772 -1.864 1.084", "H 0.551 -2.591 -0.783", "H -1.826 -2.977 -0.765", "H 1.026 0.537 0.375", "H 0.572 1.156 1.900", "H -0.937 2.662 2.426", "H -1.221 1.659 1.265", "H 2.222 -1.547 3.471", "H 1.578 -0.119 1.911", "H 1.076 -2.114 2.613"], "the products' complex": ["O -0.299 -0.998 -0.401", "Si 0.919 -0.663 -1.448", "Si 2.932 -1.288 -0.403", "Si 0.789 1.539 -2.292", "H 0.012 2.290 1.221", "F 0.738 -1.648 -2.751", "O -0.291 -1.167 2.364", "O -2.630 0.199 -0.391", "O -2.732 0.122 2.336", "H -1.192 -0.532 -0.471", "H 3.177 -0.395 0.759", "H 2.849 -2.695 0.071", "H 4.064 -1.161 -1.357", "H 1.479 2.473 -1.367", "H 1.450 1.608 -3.622", "H -0.631 1.956 -2.432", "H -1.859 -0.330 2.450", "H -0.202 -1.199 1.384", "H -0.347 -2.093 2.643", "H -2.548 1.112 -0.707", "H -0.304 1.620 1.048", "H -2.631 0.980 2.773", "H -2.742 0.271 0.593"]}, "run_times": ["search by a learned potential (OrbMol-v2) plus a model of solvation, 4 runs (11 to 23 atoms): 17 to 984 s each on 16 vCPUs (AMD EPYC, Intel Xeon).", "convergence of saddles, with the descents to their ends, by B3LYP-D4 in C-PCM water, in PySCF, 5 runs (23 atoms): 413 to 664 s each on 8 vCPUs (AMD EPYC).", "relaxation of the lowest candidates by B3LYP-D4 in C-PCM water, in PySCF, 4 runs (23 atoms): 139 to 450 s each on 8 vCPUs (AMD EPYC).", "vibrations by B3LYP-D4 in C-PCM water, in PySCF, 5 runs (23 atoms): 396 to 773 s each on 16 vCPUs (AMD EPYC).", "relaxation of the lowest candidates by B3LYP-D4 in C-PCM water, in PySCF, 5 runs (2 to 12 atoms): 12 to 141 s each on 4 vCPUs (AMD EPYC).", "vibrations by B3LYP-D4 in C-PCM water, in PySCF, 5 runs (2 to 12 atoms): 4 to 212 s each on 4 vCPUs (AMD EPYC).", "search by a learned potential (OrbMol-v2) plus a model of solvation, 2 runs (2 atoms): 11 to 13 s each on 4 vCPUs (AMD EPYC).", "def2-TZVPD single points in PySCF, in four functionals in SMD water, and in ωB97M-V also in C-PCM and a vacuum, 10 runs (2 to 23 atoms): 5 to 474 s each on 4 vCPUs (AMD EPYC)."]}